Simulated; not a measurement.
{"formula": "YRu2IrB", "space_group": "P4/mmm", "property": "Mössbauer parameters", "of": {"nucleus": "193Ir"}, "method": {"name": "r²SCAN", "program": "dft", "known_error": "These runs use's own PAW data, which differ from the ground state's."}, "notes": ["Spin–orbit coupling is left out, which can move the gradients at and beside Ir. In our tests it moved some heavy elements' by next to nothing, and Bi's in Bi₂Se₃ by over half."], "structure": {"cell": {"a": 4.194, "c": 4.155}, "sites": [["Y", "1a", 0, 0, 0], ["Ru", "2e", 0, 0.5, 0.5], ["Ir", "1c", 0.5, 0.5, 0], ["B", "1d", 0.5, 0.5, 0.5]], "relaxed_in": "r²SCAN", "starting_structure": "a calculated one from the Alexandria database"}, "values": {"sites": {"Ir": {"isomer_shift_mm_per_s": 0.42, "quadrupole_splitting_mm_per_s": -3.78, "Vzz_1e21_V_per_m2": -24.5, "asymmetry": 0, "Vzz_axis": "along c (towards a neighbouring B)"}}}, "ground_state": {"method": "r²SCAN", "program": "dft", "energy_above_hull_meV_per_atom": 79, "magnetic_order": "none"}, "notes_on_the_results": {"notes": ["The parameters are for atoms at rest. Velocities are for the γ ray of 73 keV. The splitting has the sign of eQVzz, for the ground level's tabulated quadrupole moment Q of +751 mb (Stone, IAEA, INDC(NDS)-0833, 2021).", "By Löwdin's projections in the DFT code, Ir's d orbitals hold 7.88 electrons, and dxy + dx²−y² − (dxz + dyz)/2 − dz² is +0.35, with z along the axis of Vzz. These counts move charge from anions to cations, so they compare only between sites with like neighbours, and to about 0.03 electron. A positive imbalance makes Vzz more positive, but uneven p orbitals, which aren't counted, often outweigh it.", "The isomer shift is against Ir metal, from the density at the nucleus by a straight line that is fitted to the measured shifts of 7 sites. So few sites make the known error itself unsure, and five of them are complex ions, which we calculated in salts of our own choice."]}, "run_times": {"this_property": ["r²SCAN single point with electric field gradients (5 atoms, 5,200 k-points): 1.9 min on 4 vCPUs (Intel Xeon).", "r²SCAN single point with electric field gradients on a coarser k-mesh as a check (5 atoms, 2,420 k-points): 47 s on 4 vCPUs (Intel Xeon).", "r²SCAN single point (5 atoms, 1,152 k-points): 23 s on 4 vCPUs (Intel Xeon).", "Together these used 12 vCPU-minutes."]}}